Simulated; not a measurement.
{"fragment": "CC(C)O", "formula": "C3O", "face": "Ir(100)", "about": "Part of a network of reactions for the thermal atomic layer deposition of Ir on itself. The slab was cut from the crystal at rev-vdW-DF2's lattice (a = 3.859 Å), and is 7.7 Å thick, with its lowest 60% of atoms held. In rev-vdW-DF2 its surface energy is 22% above that of the lowest face that was tried, (111). In rev-vdW-DF2's tests of this slab with Cl, CO and an adatom, a finer k-mesh than the energies' moved an energy of adsorption by up to 0.009 eV (0.5%), a wider cell (where the site was the same) by 0.02 eV (0.9%), and more held layers by 0.06 eV (3.3%), where the percentages are of those energies' mean size. This face is as it was cut. A real clean Ir(100) takes on a denser, nearly hexagonal top layer, which many adsorbates undo, and which wasn't calculated.", "method": "Plane-wave PAW DFT. rev-vdW-DF2 made the structures and vibrations, from starts that learned potentials proposed, and r²SCAN+rVV10, optB88-vdW and RPBE are single points on those structures. optB88-vdW is close kin to rev-vdW-DF2, so their agreement shows little, and RPBE has no dispersion, so it binds large fragments too weakly. A star marks what is adsorbed. Each fragment is alone in its cell on a clean face, where a film that grows is crowded and rough. Energies are electronic, with no zero-point energy unless they say so. The slab is Ir80, with its lowest 48 atoms held, in a cell of 1.19 nm² by 25 Å, with a dipole correction. Its k-mesh is 2×2 shifted for structures and 3×3 shifted for energies, which are extrapolated from a Gaussian smearing of 0.2 eV. Each energy had a search for lower electronic states. rev-vdW-DF2's also tested for a magnet, and the other methods have spin only where it found one. Free molecules and solids were relaxed in rev-vdW-DF2 too, in cells and meshes of their own, and each method has one cutoff for them and the slab. Atoms count as bonded within 1.22 times the sum of their covalent radii plus 0.1 Å, and hollows of different stacking aren't told apart. Wavenumbers are with the slab held still, so by the reduced mass the stretch of a bond to one of its atoms is too low, by up to about half where that atom is much the lighter.", "search": "The learned potential PET-MAD relaxed 112 starts, which were made by docking it at random sites. It then tried 64 changes to the lowest. Another learned potential relaxed 144 more starts. DFT relaxed 2 of the proposed structures.", "known_errors": ["Against 9 binding energies of H, O and small molecules on Ru, Rh and Ir, derived from measurements, the mean absolute error was 0.33 eV (29% of the mean size) in rev-vdW-DF2, 0.49 (43%) in r²SCAN+rVV10, 0.33 (29%) in optB88-vdW and 0.29 (25%) in RPBE. In rev-vdW-DF2, all of them were too strong. RPBE's error is mostly that of NH₃ and two alkanes, which it binds too weakly or not at all. In rev-vdW-DF2, 7 differences between them of over 0.2 eV (0.61 on average) were 25% off, and 100% had the right sign. So rev-vdW-DF2 missed our pass mark (0.2 eV and 25%, with differences under 50% off and 85% right in sign). Trends between faces are barely tested. No measured case had a halogen, a precursor or a large ligand, or was on Mo or a compound.", "No measured case had B, Si, P, a bare cluster or a C–C scission, and the error in an energy of formation grows with each atom.", "A random 75 early fragments were searched again, about three times as hard and from another seed. In rev-vdW-DF2 that found a state over 0.1 eV lower (3% of a mean formation energy) in 6 of them, by at most 0.8 eV. The larger ones among them had had about 50 to 65 starts on PET-MAD, where later ones have 112."], "first_starts_that_became_something_else_on_PET-MAD": {"CCCO*": 10, "CCO* + C*": 6, "cyclo[C(C)CO]*": 1}, "formation_energy_eV": {"reaction": "3 CH4(g) + H2O(g) → CC(C)O* + 7 H2(g)", "rev-vdW-DF2": 4.51, "r²SCAN+rVV10": 4.93, "optB88-vdW": 4.5, "RPBE": 5.46, "range": "0.96 eV, 20% of their mean size (0.43 eV without RPBE)", "signs": "agree"}, "in_rev-vdW-DF2": {"bonded": "C to 2 Ir (×2)", "bonds_to_the_slab_Å": {"C1–Ir(s)": [1.94, 1.94], "C3–Ir(s)": [1.94, 1.94]}, "own_bonds_Å": {"C1–C2": 1.5, "C2–C3": 1.5, "C2–O4": 1.2}, "bader_charge_e": -0.63, "bader_charges_e": {"C1": -0.32, "C2": 1.06, "C3": -0.32, "O4": -1.04}, "work_function_eV": {"clean": 5.81, "with_it": 6.23}, "d_band_centre_of_the_bonded_atoms_when_clean_eV": -2.02, "largest_move_of_a_slab_atom_Å": 0.14, "wavenumbers_cm-1": "76 166 252 348 462 525 557 698 715 872 930 1718", "poses_and_their_eV_above_it_on_the_structures_mesh": [["C to 2 Ir (×2)", 0.0], ["C to 4 Ir (×2)", 0.55]], "structure_Å": "C1 0.00 0.00 1.42; C2 0.00 -1.12 2.42; C3 0.00 -2.23 1.42; O4 0.01 -1.12 3.63; Ir(s) -1.41 0.28 0.13; Ir(s) 1.41 0.28 0.12; Ir(s) -1.41 -2.52 0.12; Ir(s) 1.41 -2.52 0.12"}, "run_times": ["a search for a fragment's poses with the learned potential PET-MAD (84 atoms): 509 s on 16 vCPUs (AMD EPYC).", "relaxations with a learned potential, and not DFT (84 atoms): 27 s on one shared H100.", "rev-vdW-DF2 relaxation of a slab, 3 runs (80 to 84 atoms): 58 to 228 s each on 16 vCPUs (AMD EPYC, Intel Xeon).", "rev-vdW-DF2 single point on a slab, with a search for lower electronic states, 3 runs (80 to 84 atoms): 29 to 641 s each on 16 vCPUs (AMD EPYC).", "r²SCAN+rVV10 single point on a slab, with a search for lower electronic states, 2 runs (80 to 84 atoms): 193 to 253 s each on 16 vCPUs (AMD EPYC).", "optB88-vdW single point on a slab, with a search for lower electronic states, 2 runs (80 to 84 atoms): 49 to 173 s each on 16 vCPUs (AMD EPYC, Intel Xeon).", "RPBE single point on a slab, with a search for lower electronic states, 2 runs (80 to 84 atoms): 56 to 60 s each on 16 vCPUs (AMD EPYC).", "rev-vdW-DF2 force constants of an adsorbate by finite differences in the DFT code (84 atoms): 714 s on 16 vCPUs (Intel Xeon)."]}